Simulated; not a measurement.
{"series": "A free film of a compound in the phase tetragonal (P4₂/nmc) with (112) faces, 8 layers of cations thick, at its crystal's own lattice, with 1 × (O replaced by 2 F) on each face of the cell", "what_changes": "the compound", "about": "These values are gathered from the members' own records, and the series may have further members that aren't given here. A pair of members is compared in the methods that have both. The methods disagree on it if two put it in opposite orders, each by more than any stated margin, and it's otherwise too close to tell if one is within that margin. Signs are counted likewise. A percentage is null where the mean size is within the margin. Agreement between methods doesn't show that they're right.", "quantities": [{"quantity": "the mean surface energy of its two faces, against free HF and H2O at 0 K, in J/m²", "methods_and_checks": ["Single points, in VASP unless another code is named, on r²SCAN+rVV10 structures that the learned potential PET-MAD searched, at 0 K with static nuclei. One-shot HSE06 is HSE06's energy and levels on r²SCAN+rVV10's orbitals, without self-consistency. It hasn't been checked against measurements. A search with twice the effort, from another seed, found a lower form, by over 0.02 J/m², in 3 of 34 films with an ending or moved ions that keep their phase. The largest gain was 0.09 J/m², or 8% of their mean surface energy. The records give the forms so found, but a film with no such start may have missed as much."], "members": [{"member": "HfO2", "note": "A film that we count as having left this phase is 0.21 J/m² lower in r²SCAN+rVV10. Any faces with which it leaves its phase are passed over, so its faces needn't be those that it has at other thicknesses. The bare film that its change counts from is only metastable, 0.30 J/m² over one that has left the phase, in r²SCAN+rVV10.", "r²SCAN+rVV10": 0.542, "r²SCAN": 0.284, "PBEsol": 0.299, "LDA": 0.492, "one-shot HSE06": 0.188, "HSE06": 0.185}, {"member": "ZrO2", "note": "A film that we count as having left this phase is 0.12 J/m² lower in r²SCAN+rVV10. Any faces with which it leaves its phase are passed over, so its faces needn't be those that it has at other thicknesses. The bare film that its change counts from is only metastable, 0.11 J/m² over one that has left the phase, in r²SCAN+rVV10.", "r²SCAN+rVV10": 0.537, "r²SCAN": 0.307, "PBEsol": 0.309, "LDA": 0.485, "one-shot HSE06": 0.223, "HSE06": 0.223}, {"member": "Hf0.5Zr0.5O2", "note": "A film that we count as having left this phase is 0.17 J/m² lower in r²SCAN+rVV10. Any faces with which it leaves its phase are passed over, so its faces needn't be those that it has at other thicknesses.", "r²SCAN+rVV10": 0.536, "r²SCAN": 0.292, "PBEsol": 0.302, "LDA": 0.485, "one-shot HSE06": 0.202, "HSE06": 0.201}], "agreement": {"margin": 0.02, "all methods": {"on_each_member's_sign": {"agree": 3, "disagree": 0}, "on_each_pair's_order": {"agree": 0, "disagree": 0, "too_close_to_tell": 3}}, "r²SCAN against r²SCAN+rVV10": {"on_each_member's_sign": {"agree": 3, "disagree": 0}, "on_each_pair's_order": {"agree": 0, "disagree": 0, "too_close_to_tell": 3}, "mean_difference": -0.244, "mean_absolute_difference_as_percent_of_the_mean_size": 45.3, "mean_absolute_difference_in_changes_between_members_as_percent_of_their_mean_size": null}, "PBEsol against r²SCAN+rVV10": {"on_each_member's_sign": {"agree": 3, "disagree": 0}, "on_each_pair's_order": {"agree": 0, "disagree": 0, "too_close_to_tell": 3}, "mean_difference": -0.235, "mean_absolute_difference_as_percent_of_the_mean_size": 43.7, "mean_absolute_difference_in_changes_between_members_as_percent_of_their_mean_size": null}, "LDA against r²SCAN+rVV10": {"on_each_member's_sign": {"agree": 3, "disagree": 0}, "on_each_pair's_order": {"agree": 0, "disagree": 0, "too_close_to_tell": 3}, "mean_difference": -0.051, "mean_absolute_difference_as_percent_of_the_mean_size": 9.5, "mean_absolute_difference_in_changes_between_members_as_percent_of_their_mean_size": null}, "one-shot HSE06 against r²SCAN+rVV10": {"on_each_member's_sign": {"agree": 3, "disagree": 0}, "on_each_pair's_order": {"agree": 0, "disagree": 0, "too_close_to_tell": 3}, "mean_difference": -0.334, "mean_absolute_difference_as_percent_of_the_mean_size": 62.0, "mean_absolute_difference_in_changes_between_members_as_percent_of_their_mean_size": null}, "HSE06 against r²SCAN+rVV10": {"on_each_member's_sign": {"agree": 3, "disagree": 0}, "on_each_pair's_order": {"agree": 0, "disagree": 0, "too_close_to_tell": 3}, "mean_difference": -0.335, "mean_absolute_difference_as_percent_of_the_mean_size": 62.3, "mean_absolute_difference_in_changes_between_members_as_percent_of_their_mean_size": null}}}, {"quantity": "the film's energy over the compound's usual crystal, against free HF and H2O at 0 K, in meV per cation", "methods_and_checks": ["Single points, in VASP unless another code is named, on r²SCAN+rVV10 structures that the learned potential PET-MAD searched, at 0 K with static nuclei. One-shot HSE06 is HSE06's energy and levels on r²SCAN+rVV10's orbitals, without self-consistency. It hasn't been checked against measurements. A search with twice the effort, from another seed, found a lower form, by over 0.02 J/m², in 3 of 34 films with an ending or moved ions that keep their phase. The largest gain was 0.09 J/m², or 8% of their mean surface energy. The records give the forms so found, but a film with no such start may have missed as much."], "members": [{"member": "HfO2", "note": "A film that we count as having left this phase is 0.21 J/m² lower in r²SCAN+rVV10. Any faces with which it leaves its phase are passed over, so its faces needn't be those that it has at other thicknesses. The bare film that its change counts from is only metastable, 0.30 J/m² over one that has left the phase, in r²SCAN+rVV10.", "r²SCAN+rVV10": 281.6, "r²SCAN": 228.0, "PBEsol": 219.7, "LDA": 254.2, "one-shot HSE06": 208.8, "HSE06": 207.3}, {"member": "ZrO2", "note": "A film that we count as having left this phase is 0.12 J/m² lower in r²SCAN+rVV10. Any faces with which it leaves its phase are passed over, so its faces needn't be those that it has at other thicknesses. The bare film that its change counts from is only metastable, 0.11 J/m² over one that has left the phase, in r²SCAN+rVV10.", "r²SCAN+rVV10": 215.8, "r²SCAN": 168.3, "PBEsol": 167.8, "LDA": 194.6, "one-shot HSE06": 161.0, "HSE06": 159.7}, {"member": "Hf0.5Zr0.5O2", "note": "A film that we count as having left this phase is 0.17 J/m² lower in r²SCAN+rVV10. Any faces with which it leaves its phase are passed over, so its faces needn't be those that it has at other thicknesses.", "r²SCAN+rVV10": 248.2, "r²SCAN": 197.7, "PBEsol": 193.0, "LDA": 223.5, "one-shot HSE06": 183.8, "HSE06": 182.4}], "agreement": {"margin": 3.0, "all methods": {"on_each_member's_sign": {"agree": 3, "disagree": 0}, "on_each_pair's_order": {"agree": 3, "disagree": 0}}, "r²SCAN against r²SCAN+rVV10": {"on_each_member's_sign": {"agree": 3, "disagree": 0}, "on_each_pair's_order": {"agree": 3, "disagree": 0}, "mean_difference": -50.5, "mean_absolute_difference_as_percent_of_the_mean_size": 20.3, "mean_absolute_difference_in_changes_between_members_as_percent_of_their_mean_size": 9.3}, "PBEsol against r²SCAN+rVV10": {"on_each_member's_sign": {"agree": 3, "disagree": 0}, "on_each_pair's_order": {"agree": 3, "disagree": 0}, "mean_difference": -55.0, "mean_absolute_difference_as_percent_of_the_mean_size": 22.1, "mean_absolute_difference_in_changes_between_members_as_percent_of_their_mean_size": 21.1}, "LDA against r²SCAN+rVV10": {"on_each_member's_sign": {"agree": 3, "disagree": 0}, "on_each_pair's_order": {"agree": 3, "disagree": 0}, "mean_difference": -24.4, "mean_absolute_difference_as_percent_of_the_mean_size": 9.8, "mean_absolute_difference_in_changes_between_members_as_percent_of_their_mean_size": 9.4}, "one-shot HSE06 against r²SCAN+rVV10": {"on_each_member's_sign": {"agree": 3, "disagree": 0}, "on_each_pair's_order": {"agree": 3, "disagree": 0}, "mean_difference": -64.0, "mean_absolute_difference_as_percent_of_the_mean_size": 25.8, "mean_absolute_difference_in_changes_between_members_as_percent_of_their_mean_size": 27.4}, "HSE06 against r²SCAN+rVV10": {"on_each_member's_sign": {"agree": 3, "disagree": 0}, "on_each_pair's_order": {"agree": 3, "disagree": 0}, "mean_difference": -65.4, "mean_absolute_difference_as_percent_of_the_mean_size": 26.3, "mean_absolute_difference_in_changes_between_members_as_percent_of_their_mean_size": 27.7}}}, {"quantity": "the film's gap, in eV", "methods_and_checks": ["Single points, in VASP unless another code is named, on r²SCAN+rVV10 structures that the learned potential PET-MAD searched, at 0 K with static nuclei. One-shot HSE06 is HSE06's energy and levels on r²SCAN+rVV10's orbitals, without self-consistency. The crystals' ionisation energies in HSE06, one-shot or self-consistent, against 9 from photoemission on oxides and GaN: 7% off on average (our mark is 10%), and 3 are too large in size; the changes between them are 71% off (mark 50%), and 24 of 27 go the right way. This missed our marks. A search with twice the effort, from another seed, found a lower form, by over 0.02 J/m², in 3 of 34 films with an ending or moved ions that keep their phase. The largest gain was 0.09 J/m², or 8% of their mean surface energy. The records give the forms so found, but a film with no such start may have missed as much. One-shot gaps are wider than self-consistent ones by 10% in TiO2, 32% in CeO2, and within 5% of them in our other compounds that had both."], "members": [{"member": "HfO2", "note": "A film that we count as having left this phase is 0.21 J/m² lower in r²SCAN+rVV10. Any faces with which it leaves its phase are passed over, so its faces needn't be those that it has at other thicknesses. The bare film that its change counts from is only metastable, 0.30 J/m² over one that has left the phase, in r²SCAN+rVV10.", "r²SCAN+rVV10": 4.86, "one-shot HSE06": 6.15, "HSE06": 6.04}, {"member": "ZrO2", "note": "A film that we count as having left this phase is 0.12 J/m² lower in r²SCAN+rVV10. Any faces with which it leaves its phase are passed over, so its faces needn't be those that it has at other thicknesses. The bare film that its change counts from is only metastable, 0.11 J/m² over one that has left the phase, in r²SCAN+rVV10.", "r²SCAN+rVV10": 4.43, "one-shot HSE06": 5.68, "HSE06": 5.56}, {"member": "Hf0.5Zr0.5O2", "note": "A film that we count as having left this phase is 0.17 J/m² lower in r²SCAN+rVV10. Any faces with which it leaves its phase are passed over, so its faces needn't be those that it has at other thicknesses.", "r²SCAN+rVV10": 4.47, "one-shot HSE06": 5.75, "HSE06": 5.62}], "agreement": {"margin": 0.05, "all methods": {"on_each_member's_sign": {"agree": 3, "disagree": 0}, "on_each_pair's_order": {"agree": 2, "disagree": 0, "too_close_to_tell": 1}}, "one-shot HSE06 against r²SCAN+rVV10": {"on_each_member's_sign": {"agree": 3, "disagree": 0}, "on_each_pair's_order": {"agree": 2, "disagree": 0, "too_close_to_tell": 1}, "mean_difference": 1.27, "mean_absolute_difference_as_percent_of_the_mean_size": 27.8, "mean_absolute_difference_in_changes_between_members_as_percent_of_their_mean_size": 9.3}, "HSE06 against r²SCAN+rVV10": {"on_each_member's_sign": {"agree": 3, "disagree": 0}, "on_each_pair's_order": {"agree": 2, "disagree": 0, "too_close_to_tell": 1}, "mean_difference": 1.15, "mean_absolute_difference_as_percent_of_the_mean_size": 25.1, "mean_absolute_difference_in_changes_between_members_as_percent_of_their_mean_size": 11.6}}}, {"quantity": "the crystal's ionisation energy through the film's faces, as their mean, in eV", "methods_and_checks": ["Single points, in VASP unless another code is named, on r²SCAN+rVV10 structures that the learned potential PET-MAD searched, at 0 K with static nuclei. One-shot HSE06 is HSE06's energy and levels on r²SCAN+rVV10's orbitals, without self-consistency. The crystals' ionisation energies in HSE06, one-shot or self-consistent, against 9 from photoemission on oxides and GaN: 7% off on average (our mark is 10%), and 3 are too large in size; the changes between them are 71% off (mark 50%), and 24 of 27 go the right way. This missed our marks. A search with twice the effort, from another seed, found a lower form, by over 0.02 J/m², in 3 of 34 films with an ending or moved ions that keep their phase. The largest gain was 0.09 J/m², or 8% of their mean surface energy. The records give the forms so found, but a film with no such start may have missed as much. One-shot gaps are wider than self-consistent ones by 10% in TiO2, 32% in CeO2, and within 5% of them in our other compounds that had both."], "members": [{"member": "HfO2", "note": "A film that we count as having left this phase is 0.21 J/m² lower in r²SCAN+rVV10. Any faces with which it leaves its phase are passed over, so its faces needn't be those that it has at other thicknesses. The bare film that its change counts from is only metastable, 0.30 J/m² over one that has left the phase, in r²SCAN+rVV10.", "r²SCAN+rVV10": 9.12, "one-shot HSE06": 9.83, "HSE06": 9.93}, {"member": "ZrO2", "note": "A film that we count as having left this phase is 0.12 J/m² lower in r²SCAN+rVV10. Any faces with which it leaves its phase are passed over, so its faces needn't be those that it has at other thicknesses. The bare film that its change counts from is only metastable, 0.11 J/m² over one that has left the phase, in r²SCAN+rVV10.", "r²SCAN+rVV10": 8.8, "one-shot HSE06": 9.52, "HSE06": 9.6}, {"member": "Hf0.5Zr0.5O2", "note": "A film that we count as having left this phase is 0.17 J/m² lower in r²SCAN+rVV10. Any faces with which it leaves its phase are passed over, so its faces needn't be those that it has at other thicknesses.", "r²SCAN+rVV10": 8.99, "one-shot HSE06": 9.69, "HSE06": 9.78}], "agreement": {"margin": 0.05, "all methods": {"on_each_member's_sign": {"agree": 3, "disagree": 0}, "on_each_pair's_order": {"agree": 3, "disagree": 0}}, "one-shot HSE06 against r²SCAN+rVV10": {"on_each_member's_sign": {"agree": 3, "disagree": 0}, "on_each_pair's_order": {"agree": 3, "disagree": 0}, "mean_difference": 0.71, "mean_absolute_difference_as_percent_of_the_mean_size": 7.9, "mean_absolute_difference_in_changes_between_members_as_percent_of_their_mean_size": 6.2}, "HSE06 against r²SCAN+rVV10": {"on_each_member's_sign": {"agree": 3, "disagree": 0}, "on_each_pair's_order": {"agree": 3, "disagree": 0}, "mean_difference": 0.8, "mean_absolute_difference_as_percent_of_the_mean_size": 8.9, "mean_absolute_difference_in_changes_between_members_as_percent_of_their_mean_size": 6.3}}}, {"quantity": "the energy of the change from the bare film, against free HF and H2O at 0 K, in eV for each (O replaced by 2 F)", "methods_and_checks": ["Single points, in VASP unless another code is named, on r²SCAN+rVV10 structures that the learned potential PET-MAD searched, at 0 K with static nuclei. One-shot HSE06 is HSE06's energy and levels on r²SCAN+rVV10's orbitals, without self-consistency. It hasn't been checked against measurements. A search with twice the effort, from another seed, found a lower form, by over 0.02 J/m², in 3 of 34 films with an ending or moved ions that keep their phase. The largest gain was 0.09 J/m², or 8% of their mean surface energy. The records give the forms so found, but a film with no such start may have missed as much."], "members": [{"member": "HfO2", "note": "A film that we count as having left this phase is 0.21 J/m² lower in r²SCAN+rVV10. Any faces with which it leaves its phase are passed over, so its faces needn't be those that it has at other thicknesses. The bare film that its change counts from is only metastable, 0.30 J/m² over one that has left the phase, in r²SCAN+rVV10.", "r²SCAN+rVV10": -3.507, "r²SCAN": -3.519, "PBEsol": -3.187, "LDA": -3.224, "one-shot HSE06": -3.416, "HSE06": -3.409}, {"member": "ZrO2", "note": "A film that we count as having left this phase is 0.12 J/m² lower in r²SCAN+rVV10. Any faces with which it leaves its phase are passed over, so its faces needn't be those that it has at other thicknesses. The bare film that its change counts from is only metastable, 0.11 J/m² over one that has left the phase, in r²SCAN+rVV10.", "r²SCAN+rVV10": -3.167, "r²SCAN": -3.114, "PBEsol": -2.899, "LDA": -3.12, "one-shot HSE06": -3.023, "HSE06": -3.028}], "agreement": {"margin": 0.03, "all methods": {"on_each_member's_sign": {"agree": 2, "disagree": 0}, "on_each_pair's_order": {"agree": 1, "disagree": 0}}, "r²SCAN against r²SCAN+rVV10": {"on_each_member's_sign": {"agree": 2, "disagree": 0}, "on_each_pair's_order": {"agree": 1, "disagree": 0}, "mean_difference": 0.0205, "mean_absolute_difference_as_percent_of_the_mean_size": 1.0, "mean_absolute_difference_in_changes_between_members_as_percent_of_their_mean_size": 19.1}, "PBEsol against r²SCAN+rVV10": {"on_each_member's_sign": {"agree": 2, "disagree": 0}, "on_each_pair's_order": {"agree": 1, "disagree": 0}, "mean_difference": 0.294, "mean_absolute_difference_as_percent_of_the_mean_size": 8.8, "mean_absolute_difference_in_changes_between_members_as_percent_of_their_mean_size": 15.3}, "LDA against r²SCAN+rVV10": {"on_each_member's_sign": {"agree": 2, "disagree": 0}, "on_each_pair's_order": {"agree": 1, "disagree": 0}, "mean_difference": 0.165, "mean_absolute_difference_as_percent_of_the_mean_size": 4.9, "mean_absolute_difference_in_changes_between_members_as_percent_of_their_mean_size": 69.4}, "one-shot HSE06 against r²SCAN+rVV10": {"on_each_member's_sign": {"agree": 2, "disagree": 0}, "on_each_pair's_order": {"agree": 1, "disagree": 0}, "mean_difference": 0.117, "mean_absolute_difference_as_percent_of_the_mean_size": 3.5, "mean_absolute_difference_in_changes_between_members_as_percent_of_their_mean_size": 15.6}, "HSE06 against r²SCAN+rVV10": {"on_each_member's_sign": {"agree": 2, "disagree": 0}, "on_each_pair's_order": {"agree": 1, "disagree": 0}, "mean_difference": 0.119, "mean_absolute_difference_as_percent_of_the_mean_size": 3.6, "mean_absolute_difference_in_changes_between_members_as_percent_of_their_mean_size": 12.1}}}, {"quantity": "the mean surface stress, in N/m", "methods_and_checks": ["Single points, in VASP unless another code is named, on r²SCAN+rVV10 structures that the learned potential PET-MAD searched, at 0 K with static nuclei. One-shot HSE06 is HSE06's energy and levels on r²SCAN+rVV10's orbitals, without self-consistency. It hasn't been checked against measurements. A search with twice the effort, from another seed, found a lower form, by over 0.02 J/m², in 3 of 34 films with an ending or moved ions that keep their phase. The largest gain was 0.09 J/m², or 8% of their mean surface energy. The records give the forms so found, but a film with no such start may have missed as much."], "members": [{"member": "HfO2", "note": "A film that we count as having left this phase is 0.21 J/m² lower in r²SCAN+rVV10. Any faces with which it leaves its phase are passed over, so its faces needn't be those that it has at other thicknesses. The bare film that its change counts from is only metastable, 0.30 J/m² over one that has left the phase, in r²SCAN+rVV10.", "r²SCAN+rVV10": 0.7}, {"member": "ZrO2", "note": "A film that we count as having left this phase is 0.12 J/m² lower in r²SCAN+rVV10. Any faces with which it leaves its phase are passed over, so its faces needn't be those that it has at other thicknesses. The bare film that its change counts from is only metastable, 0.11 J/m² over one that has left the phase, in r²SCAN+rVV10.", "r²SCAN+rVV10": 0.93}, {"member": "Hf0.5Zr0.5O2", "note": "A film that we count as having left this phase is 0.17 J/m² lower in r²SCAN+rVV10. Any faces with which it leaves its phase are passed over, so its faces needn't be those that it has at other thicknesses.", "r²SCAN+rVV10": 0.74}]}]}